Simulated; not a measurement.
{"formula": "MgTa2O6", "space_group": "Pbcn", "property": "point defect", "of": {"defect": "interstitial O"}, "method": {"name": "HSE06 supercell at one k-point, with the atoms held where r²SCAN left them after a search in PBEsol, and corrected for its size", "program": "VASP 6.6.1, with our DFT code for the band gap and the permittivities, and pydefect 0.10.1 for the correction"}, "notes": ["Charges from +4 to −2 were calculated, in a supercell of 144 atoms whose images lie 11.4 Å apart. There, at one mean-value k-point, away from Γ, VASP relaxed 23 defect structures with PBEsol, and then, with r²SCAN, the best at each charge that the defect held. A relaxation stops, often at its first step in the second functional, once it is predicted to gain under 4 meV more in the first or 8 meV in the second, and that gain is counted. One that runs out of steps may have up to 50 meV left. The size correction (after Kumagai and Oba) uses a static permittivity of 12 to 24 by axis.", "Each charge's spin was chosen at a k-point that splits degenerate levels, and in PBEsol unless another came close there, so a higher one may be the true one. Only its likeliest places were calculated, so a lower one may have been missed. Only the nearest neighbours are listed, so longer bonds may be left out.", "In such a compound of Ta, HSE06's gap may be too wide as well as too narrow, and the levels' depths err with it.", "The remaining notes are on the crystal's structure and ground state.", "In a wide-gap oxide of Ti, V, Nb, Ta, Mo or W, the gap in r²SCAN is typically 0 to 15% below the measured edge of absorption, by our tests."], "caution": "Some of these results are doubtful; see the notes after them.", "structure": {"cell": {"a": 14.19, "b": 5.713, "c": 5.038}, "sites": [["Mg", "4c", 0, 0.1606, 0.25], ["Ta", "8d", 0.1598, 0.3215, 0.7424], ["O", "8d", 0.0793, 0.1155, 0.5902], ["O", "8d", 0.0962, 0.3952, 0.0712], ["O", "8d", 0.2442, 0.3745, 0.4176]], "relaxed_in": "r²SCAN", "starting_structure": "a guess, made by putting other elements into another crystal's structure, and relaxing or resizing it with learned potentials"}, "values": {"host_band_gap_eV": 5.76, "stable_charges": null, "transition_levels": [{"charges": "+3/+2", "above_valence_band_eV": null, "below_conduction_band_eV": null}, {"charges": "+2/+1", "above_valence_band_eV": null, "below_conduction_band_eV": null}, {"charges": "+1/0", "above_valence_band_eV": 1.49, "below_conduction_band_eV": 4.27}, {"charges": "0/-2", "above_valence_band_eV": 3.21, "below_conduction_band_eV": 2.55}]}, "ground_state": {"method": "r²SCAN", "program": "our DFT code", "energy_above_hull_meV_per_atom": 0, "magnetic_order": "none"}, "notes_on_the_results": {"notes": ["VASP then ran HSE06 on six of the defect's structures and on the perfect cell, with the atoms held. Those are the states that were stable in r²SCAN or might become so, and the hybrid hasn't tested any other charge. The valence-band top is the perfect cell's highest level, moved by r²SCAN's step from its k-point to the true top, and the gap of 5.8 eV is HSE06's by our DFT code. These values leave out spin–orbit coupling, which narrows the ground state's gap by 0.03 eV.", "The study in r²SCAN has these doubts. The closed shell at a charge of +2 came out unstable beside a stable open one, from whose structure it wasn't started. So a lower form or spin of it may have been missed, and its energy and levels aren't settled. The hybrid ran only on its structures, so a level beside a charge of +2 isn't settled here either.", "As the Fermi level rises through the gap, the defect's charge seems to go from +3 to +2, then +1, then 0, then −2. (+3/+2) isn't settled, and came out 0.59 eV above the valence-band top and 5.16 eV below the conduction-band bottom. (+2/+1) isn't settled, and came out 0.74 eV above the valence-band top and 5.02 eV below the conduction-band bottom. (+1/0) lies 1.49 eV above the valence-band top and 4.27 eV below the conduction-band bottom. (0/−2) lies 3.21 eV above the valence-band top and 2.55 eV below the conduction-band bottom. It takes more than one electron at once (negative U), and there the charge −1 lies 1.13 eV higher.", "Counting from the valence-band top, the study from r²SCAN's energies, in the same gap, has (+3/+1) at 0.73 eV; (+1/0) at 1.55 eV; (0/−2) at 3.04 eV. Not all of that study's levels are settled.", "At a charge of −2, it has 2 Ta at 2.02 Å, 1 Mg at 2.22 Å and 4 O at 2.31 to 2.45 Å, and 2 O atoms have moved 0.8 Å away from it. At a charge of 0, it has 1 O at 1.49 Å, and one O atom has moved 0.7 Å away from it. At a charge of +1, with one unpaired electron and 83% of the atoms' spin on two O, it has 1 O at 1.36 Å, and one O atom has moved 0.8 Å away from it. At a charge of +2, it has 2 O at 1.49 Å. At a charge of +3, with one unpaired electron and 43% of the atoms' spin on one O, it has 2 O at 1.42 Å.", "At a charge of +3, HSE06 leaves a force of 1.8 eV/Å, net of any in the perfect cell, on an atom, so that state might gain up to some tenths of an eV by relaxing."], "on_the_method": {"known_error": "This sort of defect wasn't checked systematically, but donors' levels deeper than 0.1 eV were 0.3 eV from measured ones on average, and anion vacancies' 0.5 eV."}}, "run_times": {"this_property": ["Our DFT code, r²SCAN single point (36 atoms, 24 k-points): 12 s on 4 vCPUs (Intel Xeon).", "Our DFT code, HSE06 single point with band energies (36 atoms, 18 k-points, bands at 2 k-points): 74 s on 16 vCPUs (AMD EPYC).", "Our DFT code, r²SCAN single point with band energies (36 atoms, 50 k-points, bands at 4 k-points): 5 s on 16 vCPUs (AMD EPYC).", "Our DFT code, r²SCAN DFPT Γ-point phonons, permittivity and Born charges with their ground state (36 atoms, 24 k-points, further k-points of its own for the field's response): 77 s on 16 vCPUs (AMD EPYC).", "pydefect, finite-size charge corrections, 29 runs: 1 to 2 s each on 4 vCPUs, summing to 47 s.", "Its runs, timed or not, include those on the perfect crystal, and the semilocal search for the defect's structures."]}}